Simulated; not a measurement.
{"formula": "In2TeSe4", "space_group": "I4/m", "property": "lattice thermal conductivity", "of": {"temperature_K": 600}, "method": {"name": "the phonons' Boltzmann equation with three-phonon, four-phonon and isotope scattering, and wave-like tunnelling between branches, on forces from r²SCAN+rVV10", "program": "The DFT code, phono3py 4.13 and FourPhonon 1.3, with our own scripts for the force constants", "known_error": "In our test of r²SCAN near 300 K on 7 crystals with such strongly damped phonons, it was typically a factor of 1.4 from the measured value, and mostly too low."}, "notes": ["The crystal is taken as perfectly ordered, and any mixing of its elements on one kind of site, as in a solid solution, would usually lower the conductivity, and greatly if their masses differ widely.", "The conductivity is a mean over directions, for the perfect lattice as it is at 0 K, whether or not that survives to this temperature.", "The force constants were fitted to the forces in 148 randomly displaced supercells, with Born charges found by perturbation theory with r²SCAN.", "The strongest bonds set the cubic forces' share, which says little of a loosely held atom.", "The carriers' medians are weighted by the heat that each mode carries, and that of the free path needn't be the product of the other two. These medians follow whichever modes still carry the heat, so more scattering can raise them.", "Branches are counted from the lowest at each wavevector.", "The phonons' mesh has 1,782 wavevectors, and a listed mode's share of the heat is that of all its equivalent wavevectors together. The modes nearest Γ also stand for the longer waves that the mesh misses, so their shares, and those of the lowest frequencies, depend on the mesh. The four-phonon rates are sampled at random, so the lifetime and share of a mode that is scattered mostly that way can be far off.", "Tunnelling between branches is in the conductivity, and is left out of the shares of the heat and of the medians.", "The grains' walls are taken to scatter every phonon. The values by axis within one grain have the bulk crystal's tunnelling.", "Wavevectors q are in the reciprocal axes of the conventional cell.", "The values leave out spin–orbit coupling.", "The remaining notes are on the crystal's structure and ground state.", "The gap in r²SCAN+rVV10 is typically 20 to 30% too narrow, by our tests."], "caution": "Some of these results are doubtful; see the notes after them.", "structure": {"cell": {"a": 7.566, "c": 6.965}, "sites": [["In", "4d", 0, 0.5, 0.25], ["Te", "2a", 0, 0, 0], ["Se", "8h", 0.1891, 0.3236, 0]], "relaxed_in": "r²SCAN+rVV10", "starting_structure": "a calculated one from the Alexandria database"}, "values": {"conductivity_W_per_m_K": 1.6, "conductivity_by_axis_W_per_m_K": {"a": 1.4, "b": 1.4, "c": 1.9}, "isotopically_pure_conductivity_W_per_m_K": 1.6, "conductivity_in_100_nm_grains_W_per_m_K": 1.2, "conductivity_by_axis_within_one_100_nm_grain_W_per_m_K": {"a": 1.0, "b": 1.0, "c": 1.4}, "frequency_below_which_heat_is_carried_in_100_nm_grains_cm-1": {"50%": 36, "90%": 92}, "percent_of_heat_by_the_lowest_three_branches_in_100_nm_grains": 66, "lattice_thermal_diffusivity_mm2_per_s": 1.1, "isochoric_heat_capacity_MJ_per_m3_K": 1.44, "heat_carriers": {"median_free_path_nm": 24, "median_speed_km_per_s": 1.6, "median_lifetime_ps": 14, "percent_of_heat_capacity_that_carries_half_the_heat": 1.1}, "frequency_below_which_heat_is_carried_cm-1": {"50%": 32, "90%": 77}, "percent_of_heat_by_frequency_cm-1": {"0 to 20": 28, "20 to 40": 39, "40 to 60": 12, "60 to 80": 12, "80 to 100": 3, "100 to 120": 1, "120 to 140": 2, "over 140": 3}, "percent_of_heat_by_branch": {"1": 23, "2": 27, "3": 24, "4": 2, "5": 6, "6": 3, "7 to 21": 15}, "modes_that_carry_the_most_heat": [{"branch": 3, "at": "q = (1/9, 0, 1/11)", "equivalent_wavevectors": 8, "frequency_cm-1": 20, "speed_km_per_s": 3.0, "lifetime_ps": 30, "percent_of_heat": 2.8}, {"branch": 3, "at": "q = (1/9, 0, 0)", "equivalent_wavevectors": 4, "frequency_cm-1": 15, "speed_km_per_s": 3.0, "lifetime_ps": 50, "percent_of_heat": 2.8}, {"branch": 2, "at": "q = (1/9, 0, 1/11)", "equivalent_wavevectors": 8, "frequency_cm-1": 14, "speed_km_per_s": 2.1, "lifetime_ps": 58, "percent_of_heat": 2.5}, {"branch": 3, "at": "q = (1/9, 0, 2/11)", "equivalent_wavevectors": 8, "frequency_cm-1": 33, "speed_km_per_s": 3.3, "lifetime_ps": 22, "percent_of_heat": 1.9}, {"branch": 1, "at": "q = (1/9, 0, 0)", "equivalent_wavevectors": 4, "frequency_cm-1": 8, "speed_km_per_s": 1.6, "lifetime_ps": 120, "percent_of_heat": 1.8}, {"branch": 2, "at": "q = (1/9, 0, 0)", "equivalent_wavevectors": 4, "frequency_cm-1": 8, "speed_km_per_s": 1.8, "lifetime_ps": 89, "percent_of_heat": 1.8}, {"branch": 3, "at": "q = (1/9, 1/9, 1/11)", "equivalent_wavevectors": 8, "frequency_cm-1": 23, "speed_km_per_s": 2.7, "lifetime_ps": 24, "percent_of_heat": 1.6}, {"branch": 1, "at": "q = (1/9, 0, 1/11)", "equivalent_wavevectors": 8, "frequency_cm-1": 10, "speed_km_per_s": 1.6, "lifetime_ps": 63, "percent_of_heat": 1.6}], "heat_capacity_weighted_anharmonic_linewidth_percent_of_frequency": 4.5, "cubic_forces_at_classical_thermal_displacements_percent_of_harmonic": 26, "four_phonon_percent_of_heat_carrying_phonons_scattering": 18, "tunnelling_percent_of_conductivity": 7}, "ground_state": {"method": "r²SCAN+rVV10", "program": "dft", "energy_above_hull_meV_per_atom": 0, "magnetic_order": "none"}, "notes_on_the_results": {"notes": ["The conductivity would be 25% higher without four-phonon scattering, and 1% lower in the relaxation-time approximation.", "Our own correction for the longest sound waves, which phono3py's mesh samples poorly, gives 9% of the conductivity.", "Tunnelling isn't calculated again for the mean values without four-phonon scattering, with one isotope of each element and in grains, but is held at 0.11 W/(m K).", "By the fitted force constants, the lowest optical mode at Γ is 51 cm⁻¹, with 70% of its kinetic energy on In and 30% on Se; and the lowest mode of the waves that double the cell, at q = (1/2, 0, 1/2), is 33 cm⁻¹, moving the atoms mostly perpendicular to c, with 37% of its kinetic energy on Se, 34% on In and 29% on Te. Under 40 cm⁻¹ the fit can be off by tens of cm⁻¹, and can hide a weak instability.", "At 600 K its phonons are strongly damped. Heat then also shifts their frequencies, which is left out, and can change the value by a third or more.", "A separate calculation of its harmonic spectrum, by frozen waves, found no imaginary mode at its own wavevectors."]}, "run_times": {"this_property": ["Drawing of randomly displaced supercells: 1 s on 4 vCPUs (AMD EPYC).", "r²SCAN+rVV10 single point, 112 runs: from 8 s (28 atoms, 9 k-points) to 31 s (21 atoms, 36 k-points) on 16 vCPUs (AMD EPYC), summing to 24 min.", "r²SCAN+rVV10 single point, 40 runs: from 17 s (21 atoms, 12 k-points) to 29 s (21 atoms, 9 k-points) on 4 vCPUs, summing to 15 min.", "r²SCAN DFPT permittivity and Born charges with their ground state (7 atoms, 72 k-points, 6×6×6 k-mesh for the density and further k-points of its own for the field's response): 28 s on 16 vCPUs (AMD EPYC).", "phono3py and FourPhonon, phonon Boltzmann transport with three-phonon scattering and randomly sampled four-phonon processes, after a fit of force constants to given forces (7 atoms, 1,782 three-phonon q-points): 4.4 min on 16 vCPUs (AMD EPYC).", "Together these used 8.8 vCPU-hours."]}}